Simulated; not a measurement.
{"formula": "Bi2Se3", "space_group": "Pnma", "property": "one free layer's structure and bands, and the energy to peel it off the crystal", "method": {"name": "r²SCAN+rVV10, with HSE06 for the gap that is marked so", "program": "dft", "known_error": "In our tests its exfoliation energies lay within the wide scatter of measurements for three crystals and 35% under the one measurement for a fourth, the gaps of 11 monolayers were on average a fifth narrower than tunnelling spectra give on a substrate (which itself narrows them), and the ionisation energies of three dichalcogenides were within 0.15 eV of the usual values on a substrate, so that with the narrow gaps their affinities came out 0.4 to 0.6 eV too large, while wide-gap BN's ionisation energy was 1.5 eV too small. Those tests were all without HSE06."}, "notes": ["Energies are for each Å² that the layer has in the crystal.", "X lies along the layer's a, and Y along its b.", "The layer's other figures leave out spin–orbit coupling.", "The shortest contact between the crystal's layers is Se–Se.", "The layer was relaxed with about 14 Å of vacuum between its images, keeping its symmetry, and wasn't tested for distortions or unstable vibrations. Its cell is converged to about 0.3% by its stress, with any steps made between relaxations in fixed cells.", "The space group and the ground state are the bulk crystal's, as are the sizes of the errors in the later notes, though their warnings about the method hold for the layer too.", "The remaining notes are on the crystal's structure and ground state.", "A real form can lie above another if it is made at high pressure or temperature. DFT can also misrank two forms, as r²SCAN puts rutile above anatase, and hcp Co above bcc.", "Without spin–orbit coupling, the gap in r²SCAN+rVV10 of a compound of Pb, Bi or Po can be far wider than the real one, as it is in PbTe and Bi₂Te₃.", "With spin–orbit coupling a gap in r²SCAN+rVV10 is usually too narrow, so it needn't be nearer the real one than the gap without."], "caution": "Some of these results are doubtful; see the notes after them.", "structure": {"free_layer": {"layer_group_in_its_standard_setting": "p2_1/m11", "cell": {"a": 4.123, "b": 10.061, "gamma": 90.0}, "columns": ["element", "x", "y", "height_Å"], "atoms": [["Bi", 0.25, 0.021, -1.93], ["Bi", 0.75, 0.3568, -0.839], ["Bi", 0.25, 0.6432, 0.839], ["Bi", 0.75, 0.979, 1.93], ["Se", 0.75, 0.1662, -3.134], ["Se", 0.25, 0.5238, -1.804], ["Se", 0.75, 0.8367, -0.358], ["Se", 0.25, 0.1633, 0.358], ["Se", 0.75, 0.4762, 1.804], ["Se", 0.25, 0.8338, 3.134]], "relaxed_in": "r²SCAN+rVV10"}, "bulk_crystal": {"cell": {"a": 11.963, "b": 4.121, "c": 11.541}, "sites": [["Bi", "4c", 0.0147, 0.25, 0.171], ["Bi", "4c", 0.3449, 0.25, 0.9614], ["Se", "4c", 0.0534, 0.25, 0.633], ["Se", "4c", 0.2161, 0.25, 0.3027], ["Se", "4c", 0.3745, 0.25, 0.5531]], "relaxed_in": "r²SCAN+rVV10", "starting_structure": "a measured one from the Crystallography Open Database"}}, "values": {"exfoliation_energy_meV_per_Å2": 24.8, "exfoliation_energy_meV_per_atom": 118, "exfoliation_energy_without_relaxing_the_layer_meV_per_Å2": 37.2, "layer_band_gap_eV": 1.48, "layer_gap_is_direct": null, "layer_least_direct_gap_eV": 1.53, "layer_least_direct_gap_at": "Y", "layer_band_gap_hse06_eV": 1.74, "layer_band_gap_with_spin_orbit_eV": 0.89, "layer_ionisation_energy_eV": 5.81, "layer_electron_affinity_eV": 4.33, "layer_magnetic_order": "none", "layer_thickness_between_outermost_nuclei_Å": 6.27, "layer_strain_when_freed_percent": {"least": -12.8, "greatest": 0.1}, "layer_spacing_in_the_crystal_Å": 5.98, "shortest_contact_between_layers_Å": 3.46}, "ground_state": {"method": "r²SCAN+rVV10", "program": "dft", "energy_above_hull_meV_per_atom": 11, "magnetic_order": "none"}, "notes_on_the_results": {"notes": ["The layer changes its shape when it's freed, with atoms moving by up to 0.8 Å.", "The layer's gap comes out indirect, with its valence top at a point 0.3 of the way from Γ to X and its conduction bottom at Y, but by under 0.1 eV, too little for the method to settle.", "In HSE06, by the DFT code, at the same positions and without spin–orbit coupling, the layer's gap is 1.74 eV, direct or nearly so. The crystal's gap in HSE06 is 1.53 eV.", "In the DFT code's r²SCAN+rVV10, the layer's gap is 0.89 eV with spin–orbit coupling and 1.48 eV without.", "The remaining notes are on the crystal's structure and ground state.", "The crystal lies 11 meV per atom above another structure of this formula, a measured one (COD 9011965) in space group R-3m.", "The ground state's band edges weren't searched for again with spin–orbit coupling, so its gap with that may be too wide."]}, "run_times": {"this_property": ["r²SCAN+rVV10 single point, 4 runs: from 13 s (10 atoms, 18 k-points, cell with vacuum) to 32 s (20 atoms, 36 k-points) on 4 vCPUs, summing to 80 s.", "r²SCAN+rVV10 single point, 2 runs (20 atoms, 36 k-points): 14 to 21 s each on 16 vCPUs (AMD EPYC).", "r²SCAN+rVV10 relaxation in a fixed cell, 10 runs (10 atoms, 12 k-points, cell with vacuum): from 11 s to 24 s (both of those: 7 steps) on 16 vCPUs, summing to 2.4 min.", "r²SCAN+rVV10 single point with band energies, 4 runs (10 atoms, cell with vacuum): from 11 s (12 k-points, bands at 54 k-points) to 18 s (18 k-points, bands at 54 k-points) on 16 vCPUs (AMD EPYC), summing to 52 s.", "HSE06 single point with band energies, 2 runs (bands at 5 k-points): 28 s (10 atoms, 10 k-points, cell with vacuum) and 62 s (20 atoms, 32 k-points) on 32 vCPUs.", "r²SCAN+rVV10+SOC single point with band energies, 2 runs (10 atoms, 8 k-points, cell with vacuum): 35 s (bands at 14 k-points) and 38 s (with a search for the band edges over many further k-points) on 16 vCPUs (AMD EPYC).", "Together these used 2.2 vCPU-hours."]}}